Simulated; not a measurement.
{"formula": "NaSbP2S6", "space_group": "P2_1", "property": "effective masses", "method": {"name": "r²SCAN without spin–orbit coupling or phonons, as the bare bands' conductivity masses, averaged over each edge's carriers at 300 K", "program": "The DFT code and BoltzTraP2 26.3.1"}, "notes": ["A carrier's mass is the harmonic mean over directions.", "The distance to the next band is the least at one k-point, among the states within 0.1 eV of the edge.", "Spin–orbit coupling on its heavy atoms can change the masses markedly.", "Coordinates of k are in the reciprocal axes of the conventional cell.", "The remaining notes are on the crystal's structure and ground state.", "The gap in r²SCAN is typically 20 to 30% too narrow, by our tests.", "With spin–orbit coupling a gap in r²SCAN is usually too narrow, so it needn't be nearer the real one than the gap without."], "caution": "Some of these results are doubtful; see the notes after them.", "values": {"electron_mass_mₑ": 3.5, "electron_masses_by_direction_mₑ": {"along b": 1.8, "at 11° from [10−1]": 5.4, "at 10° from [101]": 8.9}, "electron_density_of_states_mass_mₑ": 6.0, "effective_density_of_conduction_states_at_300_K_per_cm3": 3.7e+20, "conduction_bottom_at": "near k = (0.11, 0, 0.11)", "distance_to_the_next_conduction_band_eV": 0.08, "hole_mass_mₑ": 2.2, "hole_masses_by_direction_mₑ": {"at 3° from [10−1]": 1.4, "at 24° from [101]": 2.8, "along b": 3.4}, "hole_density_of_states_mass_mₑ": 2.7, "effective_density_of_valence_states_at_300_K_per_cm3": 1.1e+20, "valence_top_at": "zone-boundary point k = (0.5, 0, 0)", "distance_to_the_next_valence_band_eV": 0.09}, "structure": {"cell": {"a": 6.549, "b": 7.71, "c": 9.41, "beta": 92.62}, "sites": [["Na", "2a", 0.1883, 0, 0.0081], ["Sb", "2a", 0.3212, 0.7017, 0.4801], ["P", "2a", 0.1911, 0.2905, 0.3151], ["P", "2a", 0.3149, 0.5007, 0.1788], ["S", "2a", 0.0685, 0.7016, 0.7748], ["S", "2a", 0.1027, 0.6887, 0.1935], ["S", "2a", 0.159, 0.4057, 0.5131], ["S", "2a", 0.3765, 0.3974, -0.0047], ["S", "2a", 0.4083, 0.0976, 0.3245], ["S", "2a", 0.4341, 0.0771, 0.6943]], "relaxed_in": "r²SCAN", "starting_structure": "a calculated one from the Materials Project"}, "ground_state": {"method": "r²SCAN", "program": "dft", "energy_above_hull_meV_per_atom": 5, "magnetic_order": "none"}, "notes_on_the_results": {"notes": ["The remaining notes are on the crystal's structure and ground state.", "The crystal lies 5 meV per atom above another structure of this formula, one from the Materials Project in space group P2_1/c."], "on_the_method": {"known_error": "We have no test on bands as narrow as its electrons', whose masses depend strongly on the functional, and whose real carriers often hop as small polarons, while in our tests the holes' masses of nine semiconductors were 13% off HSE06's."}}, "run_times": {"this_property": ["r²SCAN single point with band energies, 5 runs (20 atoms, 24 k-points): from 19 s (bands at 40 k-points) to 58 s (bands at 320 k-points) on 16 vCPUs (AMD EPYC), summing to 3.9 min.", "r²SCAN single point with band energies (20 atoms, 24 k-points, bands at 2 k-points): 21 s on 4 vCPUs (AMD EPYC).", "BoltzTraP2, band interpolation and Boltzmann transport (20 atoms, 9 bands, 528 irreducible k-points): 5 s on 4 vCPUs (AMD EPYC).", "Together these used 65 vCPU-minutes."]}}